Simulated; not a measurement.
{"formula": "BaCa2Ti2O7", "space_group": "I4/mmm", "property": "point defect", "of": {"defect": "O vacancy", "site": ["O", "4e", 0, 0, 0.2989]}, "method": {"name": "HSE06 supercell at one k-point, with the atoms held where r²SCAN left them after a search in PBEsol, and corrected for its size", "program": "VASP 6.6.1, with our DFT code for the band gap and the permittivities, and pydefect 0.10.1 for the correction", "known_error": "Seven anion vacancies' levels were 0.5 eV from measured ones on average."}, "notes": ["The remaining notes are on the crystal's structure and ground state.", "The gap in r²SCAN is typically 20 to 30% too narrow, by our tests."], "caution": "Some of these results are doubtful; see the notes after them.", "values": {"stable_charges": null, "transition_levels": null}, "structure": {"cell": {"a": 3.914, "c": 19.777}, "sites": [["Ba", "2a", 0, 0, 0], ["Ca", "4e", 0, 0, 0.1855], ["Ti", "4e", 0, 0, 0.3945], ["O", "2b", 0, 0, 0.5], ["O", "4e", 0, 0, 0.2989], ["O", "8g", 0, 0.5, 0.1052]], "relaxed_in": "r²SCAN", "starting_structure": "a calculated one, made by putting other elements into a structure from the Materials Project or the Crystallography Open Database and relaxing it with the learned potential PET-OMat"}, "ground_state": {"method": "r²SCAN", "program": "our DFT code", "energy_above_hull_meV_per_atom": 26, "magnetic_order": "none"}, "notes_on_the_results": {"notes": ["The perfect crystal gains by a distortion that a defect or a carrier set off in another calculation, so it is probably unstable at 0 K, and these numbers are for the undistorted form.", "Charges from +2 to 0 were calculated, in a supercell of 108 atoms whose images lie 11.7 Å apart. There, at one mean-value k-point, away from Γ, VASP relaxed eight defect structures with PBEsol, and then, with r²SCAN, the best at each charge that the defect held. A relaxation stops, often at its first step in the second functional, once it is predicted to gain under 4 meV more in the first or 8 meV in the second, and that gain is counted. One that runs out of steps may have up to 50 meV left. The size correction (after Kumagai and Oba) uses a static permittivity taken as 37 to over 200 by axis. In our DFT code's perturbation theory with r²SCAN a polar vibration is imaginary, at 28i cm⁻¹, so the crystal has no static permittivity of its own, and that vibration is taken as real and very soft. Of three sites it is on the one that is lowest at a charge of +2, by 0.06 and 0.27 eV in PBEsol. Its other charges were started only there, and on another site its levels may differ.", "VASP then ran HSE06 on two of the defect's structures and on the perfect cell, with the atoms held. Those are the states that were stable in r²SCAN or might become so, and the hybrid hasn't tested any other charge. The valence-band top is the perfect cell's highest level, moved by r²SCAN's step from its k-point to the true top, and the gap of 3.3 eV is HSE06's by our DFT code.", "Its levels in HSE06 aren't settled, since not every run finished soundly.", "Counting from the valence-band top, the study from r²SCAN's energies, in the same gap, has (+2/+1) shallow, under 0.01 eV from the conduction-band bottom by a hydrogen-like model; (+1/0) shallow, under 0.01 eV from the conduction-band bottom by a hydrogen-like model.", "These further numbers aren't settled. HSE06 has only a state at a charge of +2, and so no level."]}, "run_times": {"this_property": ["Our DFT code, r²SCAN single point (12 atoms, 64 k-points): 10 s on 4 vCPUs (Intel Xeon Platinum 8259CL).", "Our DFT code, HSE06 single point (12 atoms, 64 k-points): 9.5 min on 16 vCPUs (Intel Xeon 6975P-C).", "Our DFT code, r²SCAN single point with band energies (12 atoms, 144 k-points, bands at 4 k-points): 5 s on 4 vCPUs (AMD EPYC 9R45).", "Our DFT code, r²SCAN DFPT Γ-point phonons, permittivity and Born charges with their ground state (12 atoms, 100 k-points, further k-points of its own for the field's response): 47 s on 4 vCPUs (AMD EPYC 9R45).", "pydefect, finite-size charge corrections, 8 runs: 2 to 4 s each on 4 vCPUs, summing to 24 s.", "Its runs, timed or not, include those on the perfect crystal, and the semilocal search for the defect's structures."]}}